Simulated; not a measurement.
{"material": "amorphous In₀.₉Er₀.₁O₁.₅ on monolayer WS₂", "family": "amorphous insulators on monolayer channels", "design": {"channel": "WS2", "host": "In", "guest": "Er", "share": 0.1, "nitrogen": 0}, "what": "one periodic stack of amorphous In₀.₉Er₀.₁O₁.₅ and monolayer WS₂, with two interfaces", "formula": "Er5In45W12H8O79S24", "method": "A stack is periodic, with one perfect trigonal prismatic sheet of 12 formula units between the two faces of a film of the insulator. The film was melted and quenched alone by the learned potential PET-MAD, with every mass set to 25 u, and four hydrogens on each face, which extra anions balance (two H₂O in an oxide). Restraints kept it within 21 Å, the anions apart, and each hydrogen on an anion near its face. That potential, with D3's dispersion, laid the sheet on the film and set the stack's height. Then r²SCAN+rVV10 relaxed its atoms for up to about eight steps at Γ, and r²SCAN at one other k-point lined up the sheet and the film's middle by the potentials at their atoms. The insulator's edges are medians over 6 cells of the glass alone, which PET-MAD quenched and r²SCAN relaxed. They are from PBE0 with 1/ε∞ of exact exchange, in one snapshot of PET-MAD's zero-point and 300 K vibrations. The sheet is cut from the 2H crystal, as r²SCAN+rVV10 relaxes that. Its edges are the free sheet's in HSE06, each moved as spin–orbit coupling moves r²SCAN's. The code is our DFT code, but for the crystal, the spin–orbit shifts and the glass's ε∞, which are VASP's.", "check_against_measurements": {"summary": "This method failed its check, against 20 barriers for holes by photoemission on MoS₂ and WS₂ of one or more layers. A change of insulator was 1.31 eV off (root mean square), where 0.5 was allowed and predicting no change gives 1.28. The values were 1.0 eV off, and the worst, one each of TiO₂ and ZnO, 2.5 eV. Three changes of channel on silica were 0.95 eV off, against 0.57. Six conduction edges by internal photoemission were from 0.4 eV too low to 1.4 eV too high. These figures are from before hydrogen was tethered to the anions in the melt. The channel's gap, which the barrier for electrons subtracts, is unchecked, as are the density, the permittivity and the bonds.", "properties": {}}, "known_limit": "Where our DFT code holds a lanthanide's 4f shell in the core, it uses pslibrary's PAW files with an added f projector. That projector was set by agreement with VASP, so a repeat in VASP isn't wholly independent.", "caveats": ["The barriers rest on the dipoles of the film's faces, which the potential and the assumed amount of hydrogen set, and the standard errors leave that out. The potential feels no long-range field, and nothing keeps a film unpolarised. So a stack's barriers are for the film's middle, between faces whose own can differ by 2 eV. An insulator that is grown on a sheet may meet it quite differently, and its screening of the sheet's gap isn't included.", "A stack has a gap if r²SCAN gives it over 0.3 eV at its one k-point. The others are averaged in, and the mean is unsound if they are the majority.", "The learned potential treated Er as Y. DFT has Er with its 4f shell in the core, so the edges leave out any 4f levels.", "By our own rule, a cell is partly crystallised if its cations' strongest Bragg peak is over half a perfect crystal's. Glassy ones have 0.15 to 0.4 of it, and some lie between.", "The hybrid's gaps of these glasses can miss those of real films by about 2 eV either way. Silica's is 9.9 eV against a measured 8.9 (Afanas'ev and Stesmans, 2000).", "The quick quench leaves defects in some films, such as molecules of water, or silicon with under four anions."], "this_stack": {"electron_barrier_ev": -0.481, "hole_barrier_ev": 1.102, "r2scan_gap_at_one_k_point_ev": 1.858}, "mean_of_all_stacks": {"electron_barrier_ev": -0.679, "hole_barrier_ev": 1.299, "percent_with_a_gap": 100.0}, "partly_crystallised": false, "strongest_bragg_peak_of_the_cations": 0.378, "closest_pair_across_without_hydrogen": {"atoms": "S–O", "angstrom": 2.84}, "hydrogens_on_no_anion": 0, "oxygens_with_two_or_more_hydrogens": 0, "quench_ps": 15.6, "structure_from_learned_potential": {"lattice_angstrom": [[10.97, 0.0, 0.0], [-5.485, 9.5, 0.0], [0.0, 0.0, 25.125]], "sites_fractional": [["W", 0.1733, 0.6894, 0.064], ["S", 0.8401, 0.3536, 0.9999], ["S", 0.8378, 0.3545, 0.1245], ["W", 0.339, 0.02, 0.062], ["S", 0.0084, 0.69, 0.0012], ["S", 0.003, 0.6888, 0.1242], ["W", 0.1729, 0.1876, 0.0619], ["S", 0.8385, 0.8545, 0.9995], ["S", 0.8383, 0.8552, 0.1238], ["W", 0.3403, 0.5212, 0.0637], ["S", 0.006, 0.1884, 0.9997], ["S", 0.0062, 0.1863, 0.1243], ["W", 0.5053, 0.854, 0.0634], ["S", 0.1727, 0.5222, 0.0034], ["S", 0.1712, 0.5196, 0.1258], ["W", 0.5033, 0.3521, 0.0612], ["S", 0.1731, 0.0208, 0.9994], ["S", 0.1732, 0.0219, 0.1242], ["W", 0.6718, 0.6883, 0.0617], ["S", 0.3381, 0.356, 0.9998], ["S", 0.339, 0.3529, 0.1247], ["W", 0.8391, 0.0212, 0.0619], ["S", 0.5039, 0.6882, 0.001], ["S", 0.5076, 0.6878, 0.1255], ["W", 0.6722, 0.1874, 0.0621], ["S", 0.3387, 0.8523, 0.0008], ["S", 0.3398, 0.8563, 0.1259], ["W", 0.8396, 0.5205, 0.0616], ["S", 0.505, 0.1855, 0.9994], ["S", 0.5055, 0.1877, 0.124], ["W", 0.0056, 0.856, 0.0622], ["S", 0.6722, 0.5209, 0.9993], ["S", 0.6708, 0.5183, 0.1218], ["W", 0.0046, 0.353, 0.0632], ["S", 0.671, 0.0199, 0.0001], ["S", 0.674, 0.0225, 0.1247], ["In", 0.0107, 0.4851, 0.6092], ["In", 0.4948, 0.6639, 0.5092], ["O", 0.5886, 0.8991, 0.8691], ["Er", 0.2179, 0.7368, 0.5106], ["In", 0.6698, 0.0966, 0.8317], ["O", 0.925, 0.6284, 0.6346], ["In", 0.4502, 0.7299, 0.3785], ["In", 0.262, 0.8916, 0.7432], ["O", 0.2352, 0.999, 0.6749], ["In", 0.1761, 0.0291, 0.3067], ["O", 0.0828, 0.3408, 0.5863], ["In", 0.8661, 0.8789, 0.7176], ["In", 0.3758, 0.7181, 0.6308], ["Er", 0.1925, 0.3571, 0.5082], ["O", 0.9994, 0.9101, 0.8676], ["In", 0.5352, 0.3502, 0.5233], ["O", 0.3937, 0.647, 0.8079], ["O", 0.3092, 0.2537, 0.5655], ["O", 0.1153, 0.3853, 0.7854], ["O", 0.8486, 0.7003, 0.4338], ["O", 0.4114, 0.1888, 0.4677], ["O", 0.7708, 0.2841, 0.356], ["O", 0.8376, 0.0333, 0.3352], ["In", 0.3849, 0.15, 0.6204], ["In", 0.93, 0.7407, 0.2584], ["O", 0.7448, 0.6368, 0.8327], ["O", 0.5095, 0.9511, 0.3681], ["O", 0.501, 0.5781, 0.8925], ["O", 0.8908, 0.1961, 0.8612], ["O", 0.5873, 0.7272, 0.3219], ["O", 0.186, 0.6841, 0.595], ["In", 0.0242, 0.1112, 0.8454], ["O", 0.0106, 0.9547, 0.2461], ["O", 0.678, 0.4471, 0.7231], ["O", 0.6885, 0.7946, 0.5526], ["In", 0.6079, 0.5637, 0.2918], ["O", 0.1806, 0.4792, 0.8855], ["O", 0.1225, 0.198, 0.3106], ["In", 0.3859, 0.3348, 0.4115], ["In", 0.8933, 0.5561, 0.7139], ["O", 0.7317, 0.6766, 0.2243], ["O", 0.3792, 0.5652, 0.5794], ["O", 0.874, 0.2131, 0.2267], ["O", 0.4544, 0.4117, 0.7881], ["In", 0.1047, 0.831, 0.6164], ["In", 0.6193, 0.7387, 0.8319], ["O", 0.8162, 0.6606, 0.3282], ["In", 0.2164, 0.1558, 0.7244], ["In", 0.436, 0.0492, 0.4195], ["In", 0.8084, 0.9678, 0.5097], ["O", 0.829, 0.0518, 0.6771], ["O", 0.2533, 0.7345, 0.6961], ["O", 0.5698, 0.2152, 0.5782], ["O", 0.6897, 0.5399, 0.5569], ["O", 0.7539, 0.1731, 0.757], ["O", 0.3261, 0.9466, 0.8907], ["In", 0.5638, 0.0243, 0.5644], ["O", 0.9529, 0.4798, 0.5304], ["O", 0.9776, 0.7717, 0.7449], ["O", 0.976, 0.5801, 0.8931], ["O", 0.1167, 0.807, 0.3074], ["O", 0.3412, 0.0855, 0.2484], ["O", 0.2701, 0.0623, 0.7822], ["O", 0.0125, 0.0809, 0.7637], ["O", 0.9957, 0.5763, 0.4154], ["O", 0.1852, 0.2047, 0.445], ["O", 0.693, 0.3917, 0.2684], ["O", 0.3564, 0.5479, 0.6887], ["In", 0.4943, 0.2584, 0.2943], ["In", 0.7184, 0.0867, 0.3864], ["O", 0.59, 0.7508, 0.4364], ["O", 0.6392, 0.1098, 0.4607], ["O", 0.4435, 0.8311, 0.5293], ["In", 0.0621, 0.7829, 0.3952], ["O", 0.6782, 0.7003, 0.6806], ["In", 0.024, 0.1413, 0.3912], ["In", 0.2542, 0.4134, 0.2953], ["In", 0.9307, 0.0854, 0.2609], ["O", 0.5219, 0.9298, 0.6428], ["In", 0.9565, 0.238, 0.7275], ["O", 0.0301, 0.9492, 0.3728], ["Er", 0.7712, 0.4758, 0.3866], ["O", 0.3598, 0.1386, 0.3566], ["O", 0.2878, 0.9735, 0.5682], ["O", 0.5851, 0.236, 0.8487], ["O", 0.715, 0.4011, 0.4689], ["In", 0.1779, 0.6607, 0.2911], ["In", 0.1269, 0.492, 0.403], ["In", 0.9894, 0.4175, 0.8458], ["O", 0.2529, 0.6977, 0.3683], ["In", 0.8602, 0.6048, 0.505], ["In", 0.3611, 0.127, 0.8558], ["In", 0.7678, 0.7057, 0.6087], ["In", 0.961, 0.1119, 0.6111], ["In", 0.3251, 0.4397, 0.8429], ["O", 0.173, 0.7217, 0.8039], ["In", 0.6581, 0.4233, 0.8055], ["O", 0.2327, 0.8974, 0.4477], ["In", 0.6281, 0.977, 0.7163], ["O", 0.0353, 0.7924, 0.5312], ["O", 0.2497, 0.5692, 0.4759], ["In", 0.2795, 0.3844, 0.6275], ["In", 0.3724, 0.8169, 0.8459], ["In", 0.8562, 0.3458, 0.2784], ["O", 0.9498, 0.9012, 0.6347], ["O", 0.558, 0.4229, 0.3614], ["O", 0.8354, 0.0044, 0.4319], ["O", 0.2363, 0.226, 0.8691], ["O", 0.4336, 0.4523, 0.484], ["O", 0.995, 0.437, 0.6908], ["O", 0.1131, 0.2278, 0.6743], ["O", 0.9878, 0.5802, 0.2395], ["O", 0.3206, 0.6154, 0.253], ["In", 0.9696, 0.7124, 0.8272], ["In", 0.5264, 0.5078, 0.7121], ["Er", 0.7749, 0.811, 0.3811], ["O", 0.0189, 0.0792, 0.5354], ["O", 0.42, 0.3965, 0.2631], ["O", 0.3066, 0.4672, 0.3752], ["Er", 0.1895, 0.0401, 0.5056], ["O", 0.8829, 0.4873, 0.796], ["O", 0.4714, 0.9524, 0.7748], ["In", 0.8207, 0.2859, 0.4932], ["O", 0.9943, 0.2986, 0.4429], ["O", 0.0708, 0.4417, 0.3121], ["O", 0.7082, 0.8731, 0.7673], ["O", 0.3924, 0.3046, 0.6748], ["O", 0.7872, 0.1228, 0.5534], ["In", 0.2298, 0.5801, 0.7471], ["H", 0.9997, 0.572, 0.2018], ["H", 0.7074, 0.6114, 0.1949], ["H", 0.3226, 0.1112, 0.2139], ["H", 0.4192, 0.68, 0.2612], ["H", 0.0502, 0.9213, 0.9003], ["H", 0.5624, 0.5463, 0.9061], ["H", 0.8891, 0.5437, 0.9127], ["H", 0.1853, 0.4933, 0.9235]]}, "structure_after_r2scan": {"lattice_angstrom": [[10.97, 0.0, 0.0], [-5.485, 9.5, 0.0], [0.0, 0.0, 25.125]], "sites_fractional": [["W", 0.1188, 0.6972, 0.0614], ["S", 0.7859, 0.363, 0.9975], ["S", 0.7846, 0.3608, 0.1227], ["W", 0.285, 0.0278, 0.0593], ["S", 0.9523, 0.6971, 0.9989], ["S", 0.951, 0.6976, 0.1231], ["W", 0.1189, 0.1965, 0.0586], ["S", 0.7849, 0.8623, 0.9967], ["S", 0.784, 0.8632, 0.1222], ["W", 0.2861, 0.5293, 0.0605], ["S", 0.9517, 0.1964, 0.9963], ["S", 0.9527, 0.1941, 0.1213], ["W", 0.4512, 0.8627, 0.06], ["S", 0.1186, 0.5312, 0.9996], ["S", 0.1181, 0.5276, 0.123], ["W", 0.4504, 0.3612, 0.0588], ["S", 0.118, 0.0281, 0.9969], ["S", 0.1194, 0.0311, 0.1216], ["W", 0.6182, 0.696, 0.0594], ["S", 0.2856, 0.3643, 0.9966], ["S", 0.2848, 0.361, 0.1221], ["W", 0.785, 0.0293, 0.059], ["S", 0.4509, 0.6964, 0.9974], ["S", 0.4531, 0.6966, 0.1225], ["W", 0.6184, 0.1954, 0.0594], ["S", 0.2832, 0.8597, 0.9977], ["S", 0.2862, 0.864, 0.1234], ["W", 0.785, 0.5286, 0.0606], ["S", 0.4509, 0.194, 0.9964], ["S", 0.4515, 0.1957, 0.1214], ["W", 0.951, 0.8635, 0.0602], ["S", 0.6203, 0.5288, 0.9976], ["S", 0.6145, 0.5265, 0.121], ["W", 0.9512, 0.3611, 0.0601], ["S", 0.6171, 0.0285, 0.9967], ["S", 0.6193, 0.0298, 0.122], ["In", 0.029, 0.4857, 0.6096], ["In", 0.5075, 0.6615, 0.509], ["O", 0.6074, 0.9031, 0.8684], ["Er", 0.2333, 0.7357, 0.5112], ["In", 0.6868, 0.1005, 0.8314], ["O", 0.9407, 0.6271, 0.6346], ["In", 0.464, 0.7269, 0.3776], ["In", 0.2723, 0.891, 0.7433], ["O", 0.2485, 0.9997, 0.6747], ["In", 0.1853, 0.0229, 0.308], ["O", 0.0998, 0.3407, 0.5854], ["In", 0.8818, 0.8801, 0.7177], ["In", 0.3922, 0.7188, 0.632], ["Er", 0.2055, 0.3518, 0.5082], ["O", 0.015, 0.9112, 0.8664], ["In", 0.5485, 0.3486, 0.5237], ["O", 0.4067, 0.6485, 0.8086], ["O", 0.3213, 0.2507, 0.5652], ["O", 0.1327, 0.3859, 0.7866], ["O", 0.8594, 0.6967, 0.4352], ["O", 0.4237, 0.1847, 0.469], ["O", 0.7796, 0.2836, 0.3592], ["O", 0.847, 0.0288, 0.3376], ["In", 0.3997, 0.1485, 0.6204], ["In", 0.9399, 0.7329, 0.2604], ["O", 0.7599, 0.6385, 0.833], ["O", 0.5231, 0.9483, 0.3704], ["O", 0.5152, 0.5819, 0.8924], ["O", 0.9066, 0.1976, 0.86], ["O", 0.6051, 0.7284, 0.3214], ["O", 0.2033, 0.6846, 0.5947], ["In", 0.04, 0.1127, 0.8449], ["O", 0.0146, 0.9452, 0.2483], ["O", 0.6947, 0.4494, 0.7233], ["O", 0.7017, 0.791, 0.5524], ["In", 0.6171, 0.5593, 0.2936], ["O", 0.1868, 0.4591, 0.8908], ["O", 0.1324, 0.1918, 0.3123], ["In", 0.3982, 0.3307, 0.4122], ["In", 0.9101, 0.5567, 0.7142], ["O", 0.7437, 0.6312, 0.2216], ["O", 0.3989, 0.568, 0.5809], ["O", 0.8863, 0.2096, 0.2301], ["O", 0.469, 0.4119, 0.7884], ["In", 0.1202, 0.8303, 0.6165], ["In", 0.6356, 0.7414, 0.832], ["O", 0.8252, 0.6548, 0.3304], ["In", 0.234, 0.159, 0.7245], ["In", 0.4465, 0.0442, 0.421], ["In", 0.8262, 0.9661, 0.5114], ["O", 0.8453, 0.0534, 0.6772], ["O", 0.268, 0.736, 0.6959], ["O", 0.5847, 0.2142, 0.578], ["O", 0.7028, 0.5371, 0.5583], ["O", 0.7698, 0.1751, 0.7565], ["O", 0.3522, 0.9547, 0.8905], ["In", 0.578, 0.0235, 0.5619], ["O", 0.9665, 0.4786, 0.5313], ["O", 0.9953, 0.7733, 0.7446], ["O", 1.0, 0.587, 0.8936], ["O", 0.1261, 0.8012, 0.3093], ["O", 0.3504, 0.0788, 0.2505], ["O", 0.2874, 0.065, 0.782], ["O", 0.029, 0.0817, 0.7634], ["O", 0.0061, 0.5712, 0.4154], ["O", 0.1981, 0.2, 0.4466], ["O", 0.7005, 0.3771, 0.265], ["O", 0.3711, 0.5473, 0.6896], ["In", 0.5059, 0.2521, 0.2962], ["In", 0.7314, 0.0853, 0.389], ["O", 0.6018, 0.7415, 0.4352], ["O", 0.6511, 0.1065, 0.4639], ["O", 0.4568, 0.83, 0.5267], ["In", 0.0726, 0.7795, 0.3974], ["O", 0.6933, 0.7005, 0.681], ["In", 0.0355, 0.1359, 0.3934], ["In", 0.263, 0.4066, 0.2965], ["In", 0.9401, 0.0795, 0.2638], ["O", 0.5396, 0.931, 0.6412], ["In", 0.9729, 0.2386, 0.7282], ["O", 0.0391, 0.9442, 0.374], ["Er", 0.7831, 0.4749, 0.3896], ["O", 0.3694, 0.1328, 0.3582], ["O", 0.304, 0.9724, 0.5679], ["O", 0.6026, 0.2395, 0.8487], ["O", 0.7284, 0.3992, 0.4701], ["In", 0.1864, 0.6542, 0.293], ["In", 0.1404, 0.4893, 0.4048], ["In", 0.0069, 0.42, 0.8465], ["O", 0.2665, 0.6948, 0.3696], ["In", 0.8745, 0.6034, 0.5067], ["In", 0.3785, 0.1321, 0.8554], ["In", 0.7819, 0.7048, 0.6092], ["In", 0.9782, 0.1129, 0.6116], ["In", 0.3389, 0.4412, 0.8429], ["O", 0.1888, 0.7235, 0.8045], ["In", 0.6743, 0.4254, 0.8056], ["O", 0.2439, 0.8938, 0.4497], ["In", 0.6439, 0.9797, 0.7155], ["O", 0.0521, 0.7916, 0.5314], ["O", 0.2593, 0.564, 0.4783], ["In", 0.2961, 0.3852, 0.6272], ["In", 0.3924, 0.8235, 0.8439], ["In", 0.8659, 0.3407, 0.2816], ["O", 0.9641, 0.9005, 0.6344], ["O", 0.5718, 0.4168, 0.3622], ["O", 0.8455, 0.9981, 0.4334], ["O", 0.2523, 0.2274, 0.869], ["O", 0.4438, 0.4483, 0.485], ["O", 0.0149, 0.4397, 0.6918], ["O", 0.1303, 0.2305, 0.6746], ["O", 0.0012, 0.5757, 0.24], ["O", 0.3255, 0.6063, 0.2537], ["In", 0.9844, 0.7133, 0.8274], ["In", 0.5417, 0.5083, 0.7124], ["Er", 0.7873, 0.8077, 0.3825], ["O", 0.0367, 0.0777, 0.5359], ["O", 0.4299, 0.3898, 0.2655], ["O", 0.3203, 0.4642, 0.3759], ["Er", 0.2059, 0.0392, 0.5069], ["O", 0.8994, 0.4896, 0.7968], ["O", 0.4859, 0.9548, 0.773], ["In", 0.8357, 0.2848, 0.4945], ["O", 0.0084, 0.2944, 0.445], ["O", 0.0805, 0.436, 0.3153], ["O", 0.7227, 0.8736, 0.7668], ["O", 0.4101, 0.3059, 0.6741], ["O", 0.8038, 0.1217, 0.5545], ["In", 0.2435, 0.5806, 0.7471], ["H", 0.0149, 0.5602, 0.203], ["H", 0.7301, 0.5382, 0.2131], ["H", 0.3357, 0.1066, 0.2157], ["H", 0.4255, 0.6725, 0.2573], ["H", 0.0646, 0.9227, 0.8996], ["H", 0.5777, 0.5488, 0.9038], ["H", 0.9156, 0.5501, 0.9149], ["H", 0.2178, 0.5301, 0.9181]]}, "definitions": "The barrier for holes is the channel's valence edge less the insulator's, and that for electrons is the insulator's conduction edge less the channel's. By our own rule, the glass's valence edge passes over one filled level for every 20 anions, which in oxides usually puts it 0.2 to 0.7 eV under the highest, and with nitrogen can put it further. Its conduction edge passes over up to as many empty levels that are spread over fewer than ten atoms.", "run_times": ["r²SCAN and HSE06 on the channel in our DFT code, 2 runs (3 to 12 atoms): 22 to 28 s each on 16 vCPUs (AMD EPYC, Intel Xeon).", "melt, quench and vibrations of the glass with PET-MAD, 6 runs (115 atoms): 1,859 to 2,438 s each on 4 vCPUs (AMD EPYC).", "r²SCAN relaxation of the glass in our DFT code, 6 runs (115 atoms): 182 to 419 s each on 16 vCPUs (AMD EPYC).", "levels of the glass in our DFT code, once with HSE06 and twice with dielectric-dependent PBE0, 6 runs (115 atoms): 327 to 996 s each on 16 vCPUs (AMD EPYC, Intel Xeon).", "melt and quench of the film with PET-MAD, 16 runs (137 atoms): 881 to 2,602 s each on 4 vCPUs (AMD EPYC, Intel Xeon).", "relaxation of the sheet on the film with PET-MAD and D3, 16 runs (173 atoms): 223 to 581 s each on 4 vCPUs (AMD EPYC, Intel Xeon).", "r²SCAN+rVV10 relaxation of the stack in our DFT code, 16 runs (173 atoms): 62 to 186 s each on 16 vCPUs (AMD EPYC, Intel Xeon)."]}